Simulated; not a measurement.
{"formula": "Mg3NiPd2", "space_group": "P-3m1", "property": "electric field gradients and quadrupole couplings", "method": {"name": "r²SCAN", "program": "our DFT code", "known_error": "In our tests on 74 crystals, none a known magnet or with a U, 83 quadrupole couplings lay typically 10% from the measured ones, but small ones can be far off, and in four salts with nearly degenerate d orbitals Fe's Mössbauer splittings were mostly 1.6 to 3 times too large."}, "notes": ["The gradients are for atoms at rest. Vzz is the tensor's principal value of largest size. A coupling is the size of eQVzz/h, for the isotope's tabulated quadrupole moment Q (Stone, IAEA, INDC(NDS)-0833, 2021). A site's number counts its element's sites in the structure's order.", "The gradients are those of the magnetic state, whose order, uneven filling of the orbitals or slight distortion can give a site a gradient or an asymmetry that the structure's symmetry forbids. Where it makes a site's atoms differ, the largest is given. An NQR line leaves out the hyperfine field of that order, which would split it."], "caution": "Some of these results are doubtful; see the notes after them.", "structure": {"cell": {"a": 4.402, "c": 10.78}, "sites": [["Mg", "2c", 0, 0, 0.2461], ["Mg", "2d", "1/3", "2/3", 0.0822], ["Mg", "2d", "1/3", "2/3", 0.5866], ["Ni", "2d", "1/3", "2/3", 0.8342], ["Pd", "1a", 0, 0, 0], ["Pd", "1b", 0, 0, 0.5], ["Pd", "2d", "1/3", "2/3", 0.3303]], "relaxed_in": "r²SCAN", "starting_structure": "a calculated one from the Alexandria database"}, "values": {"sites": {"Mg1": {"Vzz_1e21_V_per_m2": -0.06, "asymmetry": 0.0, "Vzz_axis": "along c (towards a neighbouring Pd)", "isotope": "25Mg", "quadrupole_coupling_size_MHz": 0.269, "highest_NQR_line_MHz": 0.081}, "Mg2": {"Vzz_1e21_V_per_m2": -0.06, "asymmetry": 0.0, "Vzz_axis": "along c (along its bonds to Ni and Pd)", "isotope": "25Mg", "quadrupole_coupling_size_MHz": 0.309, "highest_NQR_line_MHz": 0.093}, "Mg3": {"Vzz_1e21_V_per_m2": 0.12, "asymmetry": 0.0, "Vzz_axis": "along c (along its bonds to Ni and Pd)", "isotope": "25Mg", "quadrupole_coupling_size_MHz": 0.556, "highest_NQR_line_MHz": 0.167}, "Ni": {"Vzz_1e21_V_per_m2": null}, "Pd1": {"Vzz_1e21_V_per_m2": 0.51, "asymmetry": 0.0, "isotope": "105Pd", "quadrupole_coupling_size_MHz": 8.18, "highest_NQR_line_MHz": 2.45}, "Pd2": {"Vzz_1e21_V_per_m2": -0.55, "asymmetry": 0.0, "isotope": "105Pd", "quadrupole_coupling_size_MHz": 8.85, "highest_NQR_line_MHz": 2.66}, "Pd3": {"Vzz_1e21_V_per_m2": -0.26, "asymmetry": 0.0, "isotope": "105Pd", "quadrupole_coupling_size_MHz": 4.07, "highest_NQR_line_MHz": 1.22}}}, "ground_state": {"method": "r²SCAN", "program": "our DFT code", "energy_above_hull_meV_per_atom": 40, "magnetic_order": "ferromagnetic", "kind_of_order_is_decided_in_this_method": false}, "notes_on_the_results": {"notes": ["In 10²¹ V/m², Vzz comes out as +0.15 (asymmetry 0.00) at Ni. That isn't given as a value, since it changes much with the k-points.", "At Mg1, a coarser mesh of k-points changes the gradient by 13%.", "The gradient at Pd1, Pd2 and Pd3 is what is left of large parts that cancel. In our repeats of gradients over 0.3 × 10²¹ V/m² that passed our other checks, our DFT code's and VASP's sizes differed by over a quarter at 3 of 36 sites of Pd and 12 of 55 of Pt.", "At Pd1, Pd2 and Pd3, a coarser mesh of k-points may change the gradient by up to a quarter, or by 0.04 × 10²¹ V/m² where it is small.", "The remaining notes are on the crystal's structure and ground state.", "The magnetic order is undecided, since the lowest states are too close to rank with confidence. DFT often gives a metal weak moments that the real one lacks, so this one's may not be real."]}, "run_times": {"this_property": ["Our DFT code, r²SCAN single point with electric field gradients, 2 runs (12 atoms, spin-polarised): 69 s (1,125 k-points) and 75 s (605 k-points) on 16 vCPUs (Intel Xeon)."]}}